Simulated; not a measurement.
{"formula": "TmPt2", "space_group": "Fd-3m", "property": "relaxed structure and ground state", "method": {"name": "r²SCANh", "program": "our DFT code", "in_general": "The crystal is relaxed with density functional theory in our DFT code, a plane-wave PAW code, using r²SCANh, a hybrid of r²SCAN with a tenth of exact exchange, with spin. DFT starts from a learned potential's guess (PET-MAD or PET-OMat) where that lies near the starting structure, and from the starting structure too where the guess goes far. A few collinear magnetic orders are tried wherever a moment survives, and the relaxation keeps the starting symmetry unless such an order lowers it. All this is at 0 K, for perfectly ordered crystals, without zero-point energy, spin–orbit coupling, a Hubbard U or long-range dispersion forces. Here r²SCAN relaxes each crystal first and searches its magnetic orders. r²SCANh then relaxes it again on a coarser k-mesh, and its energy is corrected to the usual mesh by the change that r²SCAN shows between the two. That leaves an error of about 2 meV per atom in an insulator, and up to 20 in a metal. Where both functionals give a crystal no moments and a gap of over 0.15 eV, and r²SCAN shows that the coarser mesh displaces its structure, that is corrected in the same way.", "caveats": ["Holding 4f in the core can leave false steps in formation energy against La and Lu, which keep it in the valence. We haven't measured them in r²SCANh. A frozen 4f shell overstates the lanthanides' contraction. In our r²SCAN tests against measured cells, insulators' volumes were typically 2% too large with Pr or Nd and 1 to 2% too small with Dy to Tm, against 0.5% too large with Y, La or Lu.", "Our PAW files hold the 4f electrons of Tm in the core, as those of a trivalent ion, so its 4f moments and levels are left out unless a method treats that shell by name."]}, "notes": ["Tm is calculated as trivalent, with its 4f electrons held in the core, so their moment and levels are left out. Its PAW file is pslibrary's, regenerated by Quantum ESPRESSO 7.5's atomic code with an added f projector that was set by agreement with VASP.", "Holding 4f in the core can leave false steps in formation energy against La and Lu, which keep it in the valence. We haven't measured them in r²SCANh. A frozen 4f shell overstates the lanthanides' contraction. In our r²SCAN tests against measured cells, insulators' volumes were typically 2% too large with Pr or Nd and 1 to 2% too small with Dy to Tm, against 0.5% too large with Y, La or Lu.", "r²SCANh began from r²SCAN's result, and ran on a coarser k-mesh. Its energy is corrected to the usual mesh by the change that r²SCAN shows between the two, which in a metal leaves it uncertain by 5 to 20 meV per atom."], "structure": {"origin_choice": 2, "cell": {"a": 7.564}, "sites": [["Tm", "8a", 0.125, 0.125, 0.125], ["Pt", "16d", 0.5, 0.5, 0.5]], "relaxed_in": "r²SCANh", "starting_structure": "a measured one from the Crystallography Open Database", "before_relaxation": {"space_group": "Fd-3m", "origin_choice": 2, "cell": {"a": 7.556}, "sites": [["Tm", "8a", 0.125, 0.125, 0.125], ["Pt", "16d", 0.5, 0.5, 0.5]]}}, "values": {"volume_Å3_per_atom": 18.03, "density_g_per_cm3": 17.16, "formation_energy_eV_per_atom": -1.245, "band_gap_eV": 0.0, "magnetic_order_without_4f_moments": "none"}, "measured": ["Measured at an unlisted temperature: a = 7.556 Å (Moriarty et al., Acta Crystallographica 21, 840, 1966; COD 2310232). The relaxed volume is 0.3% larger."], "notes_on_the_results": {"notes": ["Relaxed TmPt₂: space group Fd-3m, 6 atoms in the primitive cell, 18.03 Å³ per atom, 17.16 g/cm³", "Neighbours: Tm has 12 Pt at 3.14 Å and 4 Tm at 3.28 Å. Pt has 6 Pt at 2.67 Å and 6 Tm at 3.14 Å [icosahedron].", "Formation energy: −1.245 eV per atom, from hcp Tm (space group P6_3/mmc, with weak ferromagnetic 5d moments in r²SCANh) and fcc Pt (space group Fm-3m, ferromagnetic in the lowest state that our search found in r²SCANh, unlike the real metal).", "Magnetism: no moments. Tm's 4f moment is left out, since its 4f electrons are held in the core. No lower state with moments came from a search in r²SCAN, or from a start with high spins in r²SCANh.", "r²SCAN had relaxed the crystal to 18.18 Å³ per atom.", "Band gap (r²SCANh): none, so it is a metal."]}, "run_times": {"this_calculation": ["Our DFT code, r²SCAN single point, 13 runs: from 7 s (6 atoms, 7×7×7 k-mesh, light settings) to 34 s (12 atoms, 256 k-points, spin-polarised, light settings) on 4 vCPUs (Intel Xeon), summing to 3.0 min.", "Our DFT code, r²SCAN single point (12 atoms, 216 k-points, spin-polarised, light settings): 13 s on 16 vCPUs (Intel Xeon).", "Our DFT code, r²SCAN relaxation (6 atoms, 7×7×7 k-mesh, 5 steps): 11 s on 4 vCPUs (Intel Xeon).", "Our DFT code, r²SCANh single point, 3 runs (6 atoms, 5×5×5 k-mesh): from 24 s to 46 s (spin-polarised) on 16 vCPUs, summing to 1.7 min.", "Our DFT code, r²SCANh relaxation (6 atoms, 5×5×5 k-mesh, 4 steps): 70 s on 16 vCPUs (Intel Xeon).", "Together these used 61 vCPU-minutes."]}}